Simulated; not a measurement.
{"formula": "TiSbS4", "space_group": "P2/m", "property": "Mössbauer parameters", "of": {"nucleus": "121Sb"}, "method": {"name": "r²SCAN+rVV10", "program": "dft", "known_error": "In our tests its isomer shifts missed 16 measured ones by 0.5 mm/s on average, and its quadrupole couplings missed 83 measured ones of various elements, three of them Sb's, by 10% in the median."}, "notes": ["The parameters are for atoms at rest. Velocities are for the γ ray of 37.13 keV. The coupling is eQVzz, for the ground level's tabulated quadrupole moment Q of −543 mb (Stone, IAEA, INDC(NDS)-0833, 2021).", "The isomer shift is against InSb, from the density at the nucleus by a straight line that is fitted to the measured shifts of 16 sites. In our tests that line put InSb itself at +0.47 mm/s, and not at zero. How well it ranks similar crystals hasn't been tested.", "Spin–orbit coupling is left out, which can move the gradients at and beside Sb. In our tests it moved some heavy elements' by next to nothing, and Bi's in Bi₂Se₃ by over half."], "caution": "Some of these results are doubtful; see the notes after them.", "structure": {"cell": {"a": 6.297, "b": 3.556, "c": 5.819, "beta": 90.86}, "sites": [["Ti", "1a", 0, 0, 0], ["Sb", "1e", 0.5, 0.5, 0], ["S", "2m", 0.3152, 0, 0.2483], ["S", "2n", 0.1542, 0.5, 0.762]], "relaxed_in": "r²SCAN+rVV10", "starting_structure": "a calculated one from the Alexandria database"}, "values": {"sites": {"Sb": {"isomer_shift_mm_per_s": -1.87, "quadrupole_coupling_mm_per_s": -1.27, "Vzz_1e21_V_per_m2": 2.91, "asymmetry": 0.69, "Vzz_axis": "at 57° to its shortest bond (to S)"}}}, "ground_state": {"method": "r²SCAN+rVV10", "program": "dft", "energy_above_hull_meV_per_atom": 54, "magnetic_order": "none"}, "notes_on_the_results": {"notes": ["At Sb, a coarser mesh of k-points changes the quadrupole coupling by 0.07 mm/s.", "By Löwdin's projections, Sb's valence shell holds 1.61 s and 2.39 p electrons, of which the p orbital along the axis of Vzz holds 0.78 electrons, and the two across it 0.80 each on average. These counts move charge from anions to cations, so they compare only between sites with like neighbours, and to about 0.03 electron. In our tests an imbalance of under 0.2 electron followed the gradient poorly. In a few test crystals an s electron was worth about −19 mm/s of shift, and a p electron +1."]}, "run_times": {"this_property": ["r²SCAN+rVV10 single point with electric field gradients, 2 runs (6 atoms): 12 s (1,400 k-points) and 21 s (2,880 k-points) on 16 vCPUs (AMD EPYC).", "r²SCAN+rVV10 single point (6 atoms, 672 k-points): 11 s on 16 vCPUs (AMD EPYC).", "Together these used 12 vCPU-minutes."]}}